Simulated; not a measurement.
{"formula": "Gd(OH)3", "space_group": "P6_3/m", "property": "effective masses", "method": {"name": "r²SCAN without spin–orbit coupling or phonons, as the bare bands' conductivity masses, averaged over each edge's carriers at 300 K", "program": "The DFT code and BoltzTraP2 26.3.1", "known_error": "We have no test on magnets, whose masses depend strongly on the functional."}, "notes": ["A carrier's mass is the harmonic mean over directions.", "The distance to the next band is the least at one k-point, among the states within 0.1 eV of the edge.", "Spin–orbit coupling on its heavy atoms can change the masses markedly.", "The moments are held in their order, which a real crystal may have lost at 300 K. Another order, even of nearly the same energy, can halve or double a heavy mass.", "The remaining notes are on the crystal's structure and ground state.", "The gap in r²SCAN is typically 20 to 30% too narrow, by our tests.", "r²SCAN can choose the wrong magnetic order, or give one to a crystal that really has none."], "values": {"electron_mass_mₑ": 0.62, "electron_masses_by_direction_mₑ": {"in the ab plane": 0.65, "along c": 0.57}, "electron_density_of_states_mass_mₑ": 0.6, "effective_density_of_conduction_states_at_300_K_per_cm3": 1.2e+19, "distance_to_the_next_conduction_band_of_its_spin_eV": 0.62, "hole_mass_mₑ": 1.4, "hole_masses_by_direction_mₑ": {"in the ab plane": 2.6, "along c": 0.72}, "hole_density_of_states_mass_mₑ": 1.6, "effective_density_of_valence_states_at_300_K_per_cm3": 4.9e+19, "distance_to_the_next_valence_band_of_its_spin_eV": 0.56}, "structure": {"cell": {"a": 6.339, "c": 3.609}, "sites": [["Gd", "2c", "1/3", "2/3", 0.25], ["O", "6h", 0.3943, 0.311, 0.25], ["H", "6h", 0.276, 0.1399, 0.25]], "relaxed_in": "r²SCAN", "starting_structure": "a measured one from the Crystallography Open Database"}, "ground_state": {"method": "r²SCAN", "program": "dft", "energy_above_hull_meV_per_atom": 0, "magnetic_order": "antiferromagnetic"}, "notes_on_the_results": {"notes": ["The magnetic cell is twice as large as the crystal's primitive cell. That folds the bands, so the next band can be the same one, brought from another wavevector."]}, "run_times": {"this_property": ["r²SCAN single point with band energies, 5 runs (28 atoms, 180 k-points, spin-polarised): from 17 s (bands at 84 k-points) to 30 s (bands at 320 k-points) on 16 vCPUs (AMD EPYC), summing to 1.9 min.", "BoltzTraP2, band interpolation and Boltzmann transport (28 atoms, 8 bands, 313 irreducible k-points): 7 s on 4 vCPUs (AMD EPYC).", "Together these used 31 vCPU-minutes."]}}